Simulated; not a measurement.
{"formula": "SnVO2", "space_group": "C2/m", "property": "plasma frequency and Fermi velocity", "method": {"name": "r²SCAN+U (U = 1 eV on V)", "program": "The DFT code and BoltzTraP2 26.3.1", "known_error": "In our tests on 28 metals, its plasma frequencies missed the measured ones by 13% in the median and were mostly too high, most of all in the magnets Fe and FeSn, at 1.7 and 2.6 times the measured."}, "notes": ["BoltzTraP2 interpolated the bands from 1344 irreducible k-points. The sums over the Fermi surface are at 300 K, without spin–orbit coupling. The plasma frequency is Drude's, unscreened. All electrons are taken to have one mean free path λ, which isn't calculated. Correlations that make electrons heavier are left out.", "These figures depend on the U, and this method can leave a real Mott insulator metallic.", "These are the figures of the magnetic order that is given, and can change much with that order.", "The remaining notes are on the crystal's structure and ground state.", "r²SCAN+U can choose the wrong magnetic order, or give one to a crystal that really has none.", "With a U, an order of the d orbitals can distort a crystal far more than it really does."], "caution": "Some of these results are doubtful; see the notes after them.", "values": {"plasma_frequency_eV": 6.25, "rms_fermi_velocity_1e5_m_per_s": 14.0, "resistivity_times_mean_free_path_1e-16_ohm_m2": 17.8, "lowest_plasma_frequency_eV": null, "highest_plasma_frequency_eV": 7.66, "resistivity_times_mean_free_path_along_best_axis_1e-16_ohm_m2": 11.9, "resistivity_times_mean_free_path_along_worst_axis_1e-16_ohm_m2": null}, "structure": {"cell": {"a": 5.453, "b": 3.03, "c": 6.817, "beta": 104.52}, "sites": [["Sn", "2a", 0, 0, 0], ["V", "2d", 0, 0.5, 0.5], ["O", "4i", 0.1127, 0, 0.3468]], "relaxed_in": "r²SCAN+U (U = 1 eV on V)", "starting_structure": "a calculated one from the Alexandria database"}, "ground_state": {"method": "r²SCAN+U", "program": "dft", "energy_above_hull_meV_per_atom": 110, "magnetic_order": "antiferromagnetic", "kind_of_order_is_decided_in_this_method": false}, "notes_on_the_results": {"notes": ["The plasma frequency is 7.66 eV along a, 7.56 along b and 1.16 normal to the ab plane, with a root mean square of 6.25.", "The resistivity times λ is 11.9 × 10⁻¹⁶ Ω m² along a, 12.1 along b and 475 normal to the ab plane, with a harmonic mean of 17.8.", "The figures for the poorest direction aren't settled, since a plasma frequency differs by 0.19 eV between the two densest k-meshes that were used.", "A check of the slopes at some points suggests that the interpolation makes the plasma frequency about 4% too high.", "The remaining notes are on the crystal's structure and ground state.", "The crystal's relaxation began in space group R-3m with 4 atoms in the primitive cell, and didn't keep that symmetry.", "The magnetic order is undecided, since the lowest states are too close to rank with confidence.", "The crystal comes out as a metal with its U, which suits insulators: a U favours moments, and an order of charges or orbitals that would open a gap can be missed."]}, "run_times": {"this_property": ["r²SCAN+U single point with band energies, 5 runs (8 atoms, 800 k-points, spin-polarised): from 15 s (bands at 189 k-points) to 39 s (bands at 1,344 k-points) on 16 vCPUs (AMD EPYC), summing to 2.1 min.", "BoltzTraP2, band interpolation and Boltzmann transport, 3 runs (8 atoms, 4 bands): from 8 s (495 irreducible k-points) to 14 s (1,344 irreducible k-points) on 4 vCPUs (Intel Xeon), summing to 31 s.", "Together these used 35 vCPU-minutes."]}}